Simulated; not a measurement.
{"formula": "Ca3Fe2Mo2O12", "space_group": "P1", "property": "altermagnetism and spin splitting", "method": {"name": "r²SCAN+U (U = 2.5 eV on Fe and 2.7 eV on Mo)", "program": "dft", "known_error": "Its classing of a given order agreed with a second analysis for all 137 antiferromagnets in our tests, so it is as sure as the calculated order and structure."}, "notes": ["These values belong to the calculated collinear order, which may well not be the real one, and another order would have others.", "The remaining notes are on the crystal's structure and ground state.", "In our tests on oxides, the gap in r²SCAN with a U missed measured ones by 0.5 eV on average, and was about as often too wide as too narrow.", "r²SCAN+U can choose the wrong magnetic order, or give one to a crystal that really has none."], "structure": {"cell": {"a": 5.351, "b": 5.462, "c": 7.679, "alpha": 89.8, "beta": 89.77, "gamma": 89.8}, "sites": [["Ca", "1a", 0, 0, 0], ["Ca", "1a", 0.0155, 0.0912, 0.4982], ["Ca", "1a", 0.4937, 0.6022, 0.498], ["Fe", "1a", 0.004, 0.5546, 0.2536], ["Fe", "1a", 0.502, 0.0622, 0.7427], ["Mo", "1a", 0.0006, 0.5444, 0.7623], ["Mo", "1a", 0.5115, 0.0613, 0.2349], ["O", "1a", 0.0785, 0.5573, 0.9915], ["O", "1a", 0.2119, 0.8288, 0.7073], ["O", "1a", 0.2216, 0.8461, 0.2855], ["O", "1a", 0.2877, 0.341, 0.6923], ["O", "1a", 0.3052, 0.3264, 0.2998], ["O", "1a", 0.4289, 0.0713, 0.003], ["O", "1a", 0.5842, 0.0267, 0.4927], ["O", "1a", 0.7156, 0.7765, 0.2106], ["O", "1a", 0.7312, 0.7516, 0.7804], ["O", "1a", 0.8055, 0.2444, 0.2138], ["O", "1a", 0.823, 0.2443, 0.7802], ["O", "1a", 0.9215, 0.5286, 0.5011]], "relaxed_in": "r²SCAN+U (U = 2.5 eV on Fe and 2.7 eV on Mo)", "starting_structure": "a calculated one from the Alexandria database"}, "values": {"is_altermagnet": false, "largest_spin_moment_within_a_sphere_μB": 3.94}, "ground_state": {"method": "r²SCAN+U", "program": "dft", "energy_above_hull_meV_per_atom": 101, "magnetic_order": "antiferromagnetic"}, "notes_on_the_results": {"notes": ["In the calculated order, spins are opposed in half of the Fe1–Fe2 pairs at 5.33 Å and in all of the Fe1–Fe1 pairs at 5.35 Å. An element's sites are numbered as they come in the structure. The real crystal's pattern can be another.", "It isn't an altermagnet, since a translation takes one spin's atoms to the other's, which makes the two spins' bands the same at every k-point. None of the orders that were searched is one."]}}